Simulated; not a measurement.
{"formula": "TaN", "space_group": "Fm-3m", "property": "relaxed structure and ground state", "method": {"name": "r²SCAN", "program": "ABINIT 10.8.3", "in_general": "The crystal is relaxed with density functional theory in ABINIT, a plane-wave PAW code, using r²SCAN, a meta-GGA functional, with spin. DFT starts from a learned potential's guess (PET-MAD or PET-OMat) where that lies near the starting structure, and from the starting structure too where the guess goes far. A few collinear magnetic orders are tried wherever a moment survives, and the relaxation keeps the starting symmetry unless such an order lowers it. All this is at 0 K, for perfectly ordered crystals, without zero-point energy, spin–orbit coupling, a Hubbard U or long-range dispersion forces. ABINIT's PAW files are the JTH set, which was made with PBE.", "caveats": ["With this program's PAW files, the formation energies of some oxides, nitrides and fluorides lay 0.04 to 0.07 eV per atom from another program's in tests."]}, "structure": {"cell": {"a": 4.399}, "sites": [["Ta", "4a", 0, 0, 0], ["N", "4b", 0.5, 0.5, 0.5]], "relaxed_in": "r²SCAN", "starting_structure": "a calculated one from the Materials Project", "before_relaxation": {"space_group": "Fm-3m", "cell": {"a": 4.423}, "sites": [["Ta", "4a", 0, 0, 0], ["N", "4b", 0.5, 0.5, 0.5]]}}, "values": {"volume_Å3_per_atom": 10.64, "density_g_per_cm3": 15.21, "formation_energy_eV_per_atom": -0.946, "band_gap_eV": 0.0, "magnetic_order": "none"}, "notes_on_the_results": {"notes": ["Relaxed TaN: space group Fm-3m, 2 atoms in the primitive cell, 10.64 Å³ per atom, 15.21 g/cm³", "Neighbours: Ta has 6 N at 2.20 Å and 12 Ta at 3.11 Å [TaN₆ octahedron]. N has 6 Ta at 2.20 Å.", "Formation energy: −0.946 eV per atom, from bcc Ta (space group Im-3m) and N₂ molecules.", "Magnetism: no moments. No lower state came from starting with parallel spins.", "Band gap (r²SCAN): none, so it is a metal. The density of states at the Fermi level, averaged over about 0.1 eV, is 0.36 per eV per atom."]}, "run_times": {"this_calculation": ["ABINIT, r²SCAN single point, 3 runs (2 atoms, light settings): from 33 s (12×12×12 k-mesh) to 57 s (12×12×12 k-mesh, spin-polarised) on 16 vCPUs (AMD EPYC), summing to 2.1 min.", "The learned potential PET-OMat, finite-difference Hessian to precondition DFT's relaxation, 2 runs (2 atoms): 6 to 7 s each on 4 vCPUs (AMD EPYC).", "ABINIT, r²SCAN relaxation, 2 runs (2 atoms, 2 steps): 40 s (13×13×13 k-mesh) and 54 s (17×17×17 k-mesh) on 16 vCPUs (AMD EPYC).", "ABINIT, r²SCAN single point with band energies (2 atoms, 2,000 k-points, bands at 177 k-points): 38 s on 16 vCPUs (AMD EPYC).", "Together these used 70 vCPU-minutes."]}}